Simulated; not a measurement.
{"formula": "C6H8N2S4", "space_group": "P2_1/c", "property": "band gap", "method": {"name": "HSE06, without phonons or spin–orbit coupling, but for the values that name the coupling", "program": "dft", "known_error": ""}, "notes": ["Coordinates of k are in the reciprocal axes of the conventional cell."], "values": {"band_gap_eV": 3.53, "gap_type": "indirect", "valence_top_at": "zone-boundary point k = (0, 0.5, 0.5)", "conduction_bottom_at": "zone-boundary point k = (0.5, 0, 0)", "least_direct_gap_eV": 3.77, "least_direct_gap_at": "zone-boundary point k = (0.5, 0, 0)", "band_gap_with_spin_orbit_eV": 3.53}, "structure": {"cell": {"a": 6.224, "b": 7.547, "c": 10.236, "beta": 107.78}, "sites": [["C", "4e", 0.0186, 0.1011, 0.3085], ["C", "4e", 0.2452, 0.0303, 0.3066], ["C", "4e", 0.3196, 0.1693, 0.9447], ["H", "4e", 0.0636, 0.6779, 0.2837], ["H", "4e", 0.0945, 0.4954, 0.1808], ["H", "4e", 0.2366, 0.5245, 0.7065], ["H", "4e", 0.31, 0.5694, 0.8864], ["N", "4e", 0.3989, 0.0254, 0.009], ["S", "4e", 0.0682, 0.2423, 0.4585], ["S", "4e", 0.4437, 0.2137, 0.3372]], "relaxed_in": "r²SCAN+rVV10", "starting_structure": "a measured one from the Crystallography Open Database"}, "ground_state": {"method": "r²SCAN+rVV10", "program": "dft", "energy_above_hull_meV_per_atom": 248, "band_gap_eV": 2.76, "magnetic_order": "none"}, "notes_on_the_results": {"notes": ["Spin–orbit coupling doesn't change the gap in r²SCAN on this structure, and so is taken not to change HSE06's.", "The remaining notes are on the crystal's structure and ground state.", "Its volume ends 6% smaller than in the measured structure from which it began. The calculation leaves out thermal and zero-point expansion."]}, "run_times": {"this_property": ["HSE06 single point with band energies (40 atoms, 24 k-points, bands at 5 k-points): 25 s on 16 vCPUs (AMD EPYC).", "r²SCAN single point (40 atoms, 24 k-points): 12 s on 4 vCPUs (AMD EPYC).", "r²SCAN single point (40 atoms, 90 k-points): 8 s on 16 vCPUs (AMD EPYC).", "r²SCAN single point with band energies, 2 runs (40 atoms, 24 k-points): 10 s (bands at 31 k-points) and 14 s (bands at 77 k-points) on 16 vCPUs (AMD EPYC).", "r²SCAN+SOC single point with band energies (40 atoms, 24 k-points, with a search for the band edges over many further k-points): 14 s on 16 vCPUs (AMD EPYC).", "Together these used 20 vCPU-minutes.", "Of these, the runs added for a study of the band edges with spin–orbit coupling (methods run: r²SCAN, r²SCAN+SOC) used 13 vCPU-minutes.", "A calculation may also rest on runs that weren't added for it."]}}